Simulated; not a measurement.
{"formula": "PtTiSe4", "space_group": "P2/m", "property": "Bader charges", "method": {"name": "r²SCAN+rVV10, with Bader's analysis of the density", "program": "our DFT code", "known_error": "In our tests on over 100 crystals, our DFT code's and VASP's mean charges of an element differed by 0.01 e in the median, and by about 0.3 e at most, in perchlorates, where our DFT code's match a calculation with all the electrons."}, "notes": ["Sites are numbered by element in the order of the structure's list, and are given only where an element's atoms differ by 0.05 e or more.", "A Bader charge is not an oxidation state: in a salt it's usually smaller, and in an alloy it also counts how the atoms share the space.", "Our own script averages the atoms' charges, and gives any maximum of the density on a bond between two like atoms of a non-metal or metalloid to those atoms.", "The values leave out spin–orbit coupling."], "caution": "The crystal's structure or ground state is in some doubt; see the notes after the results.", "values": {"mean_charges_e": {"Pt": 0.17, "Ti": 1.75, "Se": -0.48}, "charges_of_unlike_sites_e": {"Se1": -0.62, "Se2": -0.34}, "mean_basin_volumes_Å3": {"Pt": 17.4, "Ti": 9.6, "Se": 26.4}}, "structure": {"cell": {"a": 6.111, "b": 3.64, "c": 5.97, "beta": 91.2}, "sites": [["Pt", "1a", 0, 0, 0], ["Ti", "1e", 0.5, 0.5, 0], ["Se", "2m", 0.3298, 0, 0.7473], ["Se", "2n", 0.1617, 0.5, 0.2431]], "relaxed_in": "r²SCAN+rVV10", "starting_structure": "a calculated one from the Alexandria database"}, "ground_state": {"method": "r²SCAN+rVV10", "program": "our DFT code", "energy_above_hull_meV_per_atom": 77, "magnetic_order": "none"}, "notes_on_the_results": {"notes": ["The remaining notes are on the crystal's structure and ground state.", "In r²SCAN+rVV10, a gap as narrow as this crystal's is often half the real one, or less.", "Spin–orbit coupling takes the ground state's density of states at the Fermi level from 0.00 to 0.04 per eV per atom."]}, "run_times": {"this_property": ["Our DFT code, r²SCAN+rVV10 single point with Bader charges (6 atoms, 294 k-points): 33 s on 4 vCPUs (Intel Xeon)."]}}